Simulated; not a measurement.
{"formula": "KZn4P3", "space_group": "R-3m", "property": "point defect", "of": {"defect": "O on P's site", "site": ["P", "6c", 0, 0, 0.265]}, "method": {"name": "HSE06 supercell at one k-point, with the atoms held where r²SCAN left them after a search in PBEsol, and corrected for its size", "program": "VASP 6.6.1, with our DFT code for the band gap and the permittivities, and pydefect 0.10.1 for the correction"}, "notes": ["Charges from +1 to −1 were calculated, in a supercell of 56 atoms whose images lie 10.6 Å apart. There, at one mean-value k-point, away from Γ, VASP relaxed twelve defect structures with PBEsol, and then, with r²SCAN, the best at each charge that the defect held. A relaxation stops, often at its first step in the second functional, once it is predicted to gain under 4 meV more in the first or 8 meV in the second, and that gain is counted. One that runs out of steps may have up to 50 meV left. The size correction (after Kumagai and Oba) uses a static permittivity of 18 to 29 by axis. Of two sites it is on the one that is lowest at a charge of +1, by 0.34 eV in PBEsol. Its other charges were started only there, and on another site its levels may differ.", "Only the nearest neighbours are listed, so longer bonds may be left out."], "caution": "Some of these results are doubtful; see the notes after them.", "values": {"host_band_gap_eV": 1.2, "stable_charges": [1, -1], "further_charges_may_be_stable": true, "transition_levels": [{"charges": "+1/-1", "above_valence_band_eV": 1.1, "below_conduction_band_eV": 0.09}]}, "structure": {"cell": {"a": 4.015, "c": 34.23}, "sites": [["K", "3a", 0, 0, 0], ["Zn", "6c", 0, 0, 0.1964], ["Zn", "6c", 0, 0, 0.4134], ["P", "3b", 0, 0, 0.5], ["P", "6c", 0, 0, 0.265]], "relaxed_in": "r²SCAN", "starting_structure": "a measured one from the Crystallography Open Database"}, "ground_state": {"method": "r²SCAN", "program": "our DFT code", "energy_above_hull_meV_per_atom": 0, "magnetic_order": "none"}, "notes_on_the_results": {"notes": ["VASP then ran HSE06 on two of the defect's structures and on the perfect cell, with the atoms held. Those are the states that were stable in r²SCAN or might become so, and the hybrid hasn't tested any other charge. The valence-band top is the perfect cell's highest level, moved by r²SCAN's step from its k-point to the true top, and the gap of 1.2 eV is HSE06's by our DFT code.", "As the Fermi level rises through the gap, the defect's charge goes from +1 to −1. (+1/−1) lies 1.10 eV above the valence-band top and 0.09 eV below the conduction-band bottom. It takes more than one electron at once, but there the charge 0 lies 0.08 eV higher by a hydrogen-like estimate, so near that a negative U isn't shown.", "Counting from the valence-band top, the study from r²SCAN's energies, in the same gap, has (+1/−1) at 1.02 eV.", "At a charge of +1, it has 4 Zn at 2.01 to 2.17 Å, where P had 4 Zn at 2.35 Å and 3 K at 3.29 Å (of which 3 K are now 3.59 to 3.65 Å away), and lies 0.4 Å off the site. At a charge of −1, it has 3 Zn at 2.09 to 2.13 Å and 3 K at 2.76 to 2.87 Å, where P had 4 Zn at 2.35 Å and 3 K at 3.29 Å (of which 1 Zn is now 3.00 Å away), and lies 0.7 Å off the site.", "The level (+1/−1) lies so near the conduction-band bottom that the charge −1 may not be stable.", "The remaining notes are on the crystal's structure and ground state.", "Learned potentials relaxed some other structures of this formula and put them higher, and DFT didn't calculate them, so one may still be lower.", "At its size, the gap in r²SCAN is typically 20 to 40% too narrow, by our tests, and can be under half the real one."], "on_the_method": {"known_error": "Twenty donors' levels were 0.13 eV from measured ones on average, but the eight deeper than 0.1 eV were 0.3 off and the worst 1.2."}}, "run_times": {"this_property": ["Our DFT code, r²SCAN single point (8 atoms, 100 k-points): 7 s on 4 vCPUs (Intel Xeon).", "Our DFT code, HSE06 single point with band energies (8 atoms, 98 k-points, bands at 1 k-point): 18 s on 16 vCPUs (AMD EPYC).", "Our DFT code, r²SCAN single point with band energies (8 atoms, 98 k-points, bands at 4 k-points): 7 s on 4 vCPUs (Intel Xeon).", "Our DFT code, r²SCAN DFPT Γ-point phonons, permittivity and Born charges with their ground state (8 atoms, 169 k-points, 512-point k-mesh for the density and further k-points of its own for the field's response): 2.1 min on 16 vCPUs (Intel Xeon).", "pydefect, finite-size charge corrections, 13 runs: 2 to 3 s each on 4 vCPUs, summing to 33 s.", "Its runs, timed or not, include those on the perfect crystal, and the semilocal search for the defect's structures."]}}